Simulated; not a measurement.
{"formula": "Na2PaIrO6", "space_group": "C2/m", "property": "orbital make-up of the electronic states", "method": {"name": "r²SCAN, with Löwdin's projections of the states", "program": "our DFT code", "known_error": "In our tests on 61 crystals, our DFT code and VASP agreed within 0.05 eV on a centre and 1 point on a share nine times in ten, but another choice of orbitals often changes a share by 10 to 60% of itself, and typically moves a centre by 0.1 eV, or by 0.3 for an early metal's d and 0.7 for a metal's p."}, "notes": ["Our DFT code projects the states on free atoms' orbitals, made orthogonal by Löwdin's method, and our own script averages over energy, so counts and shares are approximate.", "A shell's centre is the mean energy of the middle 80% of its filled states, over all its element's atoms, and its marks are the means around their 10% and 90% points. Its count includes its share of the bonds, so a formally empty shell has one too.", "What a shell has below the lowest energy that is counted, as in the 2s bands of N, O and F, is left out, so its count can be short.", "Energies are from the Fermi level, and states are counted down to −12 eV. A shell may have gaps between its marks, so its centre is a mean and needn't be a level. Weight in a distant band can pull a mark far out, and the centre too.", "In reality the 5f states of Pa are much changed by spin–orbit coupling and by correlation, which are left out, so their figures are only a rough guide.", "Densities of states are of both spins, and are converged to about 5%, except beside narrow peaks and in dips. Those at the Fermi level are averaged over about 0.1 eV, so beside a steep edge they take in its tail.", "The rest of the states lies in shells that aren't named, such as most elements' outer s, or in no orbital, as between the atoms. Most metals' empty p shells aren't projected on, so their neighbours' counts and shares take in part of that weight.", "The d shell of Pa is wide enough to take in part of the neighbours' states, so its weight in the filled states and at the Fermi level can be too high.", "These states are calculated without spin–orbit coupling, which would split Ir 5d.", "The remaining notes are on the crystal's structure and ground state.", "Few compounds of Pa have been made, so a missing competing phase is likelier than usual.", "Without a U, r²SCAN can turn an insulating oxide or halide with moments into a metal.", "The magnetic orders were compared without spin–orbit coupling, which is strong on Ir, and can change which is lowest.", "r²SCAN can give a metal moments that are too large, or that the real one lacks, and can choose the wrong order."], "caution": "The crystal's structure or ground state is in some doubt; see the notes after the results.", "values": {"filled_shells": {"Pa 6d": {"electrons_per_atom": 1.7, "centre_eV": -4.36, "lower_mark_eV": -6.8, "upper_mark_eV": -1.9}, "Pa 5f": {"electrons_per_atom": 1.6, "centre_eV": -3.07, "lower_mark_eV": -5.4, "upper_mark_eV": -0.9}, "Ir 5d": {"electrons_per_atom": 6.3, "centre_eV": -4.48, "lower_mark_eV": -6.8, "upper_mark_eV": -0.5}, "O 2p": {"electrons_per_atom": 4.8, "centre_eV": -3.6, "lower_mark_eV": -6.3, "upper_mark_eV": -1.7}}, "states_at_the_fermi_level_per_eV_per_atom": 0.29, "mean_states_per_eV_per_atom_in_ranges_from_the_fermi_level": {"−1.5 to 0 eV": 0.27, "−0.3 to 0 eV": 0.27, "0 to 0.3 eV": 0.31, "0 to 1.5 eV": 0.13}, "shares_at_the_fermi_level_percent": {"Ir 5d": 52, "O 2p": 35, "Pa 5f": 8, "Pa 6d": 3, "the rest": 2}, "states_at_the_fermi_level_per_eV_per_atom_of_its_element": {"Pa 6d": 0.093, "Pa 5f": 0.23, "Ir 5d": 1.54, "O 2p": 0.17}}, "structure": {"cell": {"a": 9.682, "b": 5.754, "c": 5.64, "beta": 124.79}, "sites": [["Na", "4i", 0.2499, 0, 0.7287], ["Pa", "2a", 0, 0, 0], ["Ir", "2d", 0, 0.5, 0.5], ["O", "4i", 0.2671, 0, 0.1713], ["O", "8j", 0.0505, 0.2598, 0.3133]], "relaxed_in": "r²SCAN", "starting_structure": "a calculated one from the Alexandria database"}, "ground_state": {"method": "r²SCAN", "program": "our DFT code", "energy_above_hull_meV_per_atom": 56, "magnetic_order": "antiferromagnetic", "kind_of_order_is_decided_in_this_method": false}, "notes_on_the_results": {"notes": ["Within 1.5 eV of the Fermi level the density of states, per eV and atom and averaged over about 0.1 eV, is highest (0.45) at −0.65 eV. It stays above half of that from −1.23 to −0.48 eV. Within 1.5 eV of the Fermi level it is lowest (0.000) at +1.45 eV.", "The remaining notes are on the crystal's structure and ground state.", "The crystal's relaxation began in space group R-3 with 10 atoms in the primitive cell, and didn't keep that symmetry.", "The magnetic order is undecided, since the lowest states are too close to rank with confidence.", "Against the structure on which the magnetic orders were first compared, the lowest one's relaxation strains the crystal by up to 1.5% and shifts atoms by up to 0.34 Å.", "Spin–orbit coupling takes the ground state's density of states at the Fermi level from 0.29 to 0.22 per eV per atom."]}, "run_times": {"this_property": ["Our DFT code, r²SCAN single point with density of states (20 atoms, 196 k-points, 1,568-point k-mesh for the density of states, spin-polarised): 6.0 min on 16 vCPUs (Intel Xeon)."]}}